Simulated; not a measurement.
{"formula": "WFe2Ni6", "space_group": "C2/m", "property": "relaxed structure and formation energy", "method": {"name": "r²SCAN", "program": "dft", "known_error": "On magnetic metals in our tests, it missed measured formation enthalpies by 0.08 eV per atom and volumes by 2% on average. Its competing phases and elements may have used any of our builds. Put on one zero, their energies agreed within 0.13 meV per atom in nine of ten, but about one magnetic run in fifty ended in another state."}, "notes": ["A learned potential took the relaxation's first steps, and DFT finished it. No distortion of lower symmetry was looked for, except any that an order of spins or orbitals brings, so the crystal may be unstable against one.", "The values with spin–orbit coupling rest on a further run, with no atom moved and the spins started along c. All the others leave it out.", "The hull is built from a list of measured and predicted phases of these elements, in the same method. Most of those were relaxed by a learned potential and then loosely by DFT, which in a few left the potential's cell as it was.", "In our tests the cohesive energies of 22 transition metals missed by 0.4 eV per atom on average, and a compound carries its elements' errors in proportion.", "The states at the Fermi level are averaged over about 0.1 eV.", "A label such as Ni1 counts that element's sites, in the structure's order.", "The formation energy is relative to bcc W, ferromagnetic bcc Fe and ferromagnetic fcc Ni.", "Our list of phases has no other structure of this formula, so none was compared.", "r²SCAN puts the magnetic metals Cr, Fe and Co too low in energy beside many of their compounds, so one that has been made can seem unstable, most of all where that element is among its competing phases. In our tests, the formation energies of CoSb, Co₂P, Zr₂Co, HfCo₂, FeGe, FeSi and Cr₃Si lay about 0.1 to 0.2 eV per atom above measured ones, but those of Pt's alloys with Cr or Fe (CrPt₃, FePt, FePt₃ and Fe₃Pt) lay about as far below.", "r²SCAN can give a metal moments that are too large, or that the real one lacks, and can choose the wrong order."], "values": {"formation_energy_eV_per_atom": 0.039, "energy_above_hull_meV_per_atom": 155, "cohesive_energy_eV_per_atom": 4.99, "band_gap_eV": 0.0, "states_at_fermi_level_per_eV_per_atom": 0.9, "unenhanced_sommerfeld_coefficient_mJ_per_K2_per_mol_of_atoms": 2.12, "density_g_per_cm3": 10.57, "volume_Å3_per_atom": 11.31, "magnetic_order": "ferromagnetic", "kind_of_order_is_decided_in_this_method": true, "net_moment_μB_per_formula_unit": 7.2, "formation_energy_with_spin_orbit_eV_per_atom": 0.041, "band_gap_with_spin_orbit_eV": 0.0, "states_at_fermi_level_with_spin_orbit_per_eV_per_atom": 0.89, "dimensions_of_bonding": 3, "is_polar": false, "nearest_neighbours_Å": {"Fe–Ni": 2.46, "Ni–Ni": 2.49, "W–Ni": 2.52}, "neighbours": {"W": "8 Ni (4 at 2.52, 2 at 2.53 and 2 at 2.55 Å) and 4 Fe at 2.56 Å [cuboctahedron]", "Fe": "9 Ni at 2.46 to 2.63 Å, 1 Fe at 2.50 Å and 2 W at 2.56 Å [cuboctahedron]", "Ni1": "4 Fe (2 at 2.48 and 2 at 2.54 Å), 7 Ni at 2.49 to 2.55 Å and 1 W at 2.53 Å [cuboctahedron]", "Ni2": "3 Fe (1 at 2.46 and 2 at 2.50 Å), 8 Ni at 2.49 to 2.53 Å and 1 W at 2.55 Å [cuboctahedron]", "Ni3": "8 Ni at 2.49 to 2.54 Å, 2 W at 2.52 Å and 2 Fe at 2.53 and 2.63 Å [cuboctahedron]"}, "shortest_distances_of_other_pairs_Å": {"W–W": 3.53}, "lowest_mixture_of_other_formulas": [{"formula": "FeNi3", "space_group": "Pm-3m", "share_of_atoms": 0.889, "formation_energy_eV_per_atom": -0.13, "structure_is_from": "the Materials Project"}, {"formula": "W", "share_of_atoms": 0.111}], "energy_above_that_mixture_meV_per_atom": 155}, "structure": {"cell": {"a": 10.692, "b": 3.531, "c": 5.675, "beta": 108.14}, "sites": [["W", "2a", 0, 0, 0], ["Fe", "4i", 0.44, 0, 0.6568], ["Ni", "4i", 0.112, 0, 0.6667], ["Ni", "4i", 0.2239, 0, 0.3334], ["Ni", "4i", 0.3312, 0, 0.9941]], "relaxed_in": "r²SCAN", "before_relaxation": {"source": "a calculated one from the Alexandria database", "space_group": "C2/m", "cell": {"a": 10.782, "b": 3.567, "c": 5.677, "beta": 108.15}, "sites": [["W", "2a", 0, 0, 0], ["Fe", "4i", 0.4421, 0, 0.6593], ["Ni", "4i", 0.1114, 0, 0.6652], ["Ni", "4i", 0.2236, 0, 0.3348], ["Ni", "4i", 0.3322, 0, 0.9967]]}}, "run_times": {"relaxation_and_ground_state": ["The learned potential PET-OMat, first guess at the structure, which DFT may not use (9 atoms): 13 s on 4 vCPUs (AMD EPYC).", "r²SCAN single point (9 atoms, 108 k-points, spin-polarised): 45 s on 4 vCPUs (Intel Xeon).", "r²SCAN relaxation, 3 runs (spin-polarised, 6 steps): from 15 s to 59 s (both of those: 9 atoms, 432 k-points) on 16 vCPUs, summing to 96 s.", "r²SCAN single point (9 atoms, 360 k-points, light settings): 19 s on 4 vCPUs (Intel Xeon).", "r²SCAN single point, 19 runs (spin-polarised): from 5 s (9 atoms, 400 k-points, light settings) to 47 s (18 atoms, 180 k-points, light settings) on 16 vCPUs, summing to 6.3 min.", "r²SCAN single point with band energies, 2 runs (9 atoms, 972 k-points, bands at 293 k-points, spin-polarised): 28 to 57 s each on 16 vCPUs.", "r²SCAN single point with density of states (9 atoms, 225 k-points, 1,800-point k-mesh for the density of states, spin-polarised): 13 s on 16 vCPUs (AMD EPYC).", "r²SCAN+SOC single point with density of states (9 atoms, 225 k-points, 1,800-point k-mesh for the density of states): 52 s on 16 vCPUs (AMD EPYC).", "Together these used 2.9 vCPU-hours."]}}